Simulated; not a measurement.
{"formula": "YPtZn2", "space_group": "Cmcm", "property": "relaxed structure and formation energy", "method": {"name": "r²SCAN", "program": "dft", "known_error": "On alloys and other crystals with few anions or none in our tests, it missed measured formation enthalpies by 0.05 eV per atom and volumes by 1.5% on average. Its competing phases and elements may have used any of our builds. Put on one zero, their energies agreed within 0.13 meV per atom in nine of ten, but about one magnetic run in fifty ended in another state."}, "notes": ["A learned potential took the relaxation's first steps, and DFT finished it. No distortion of lower symmetry was looked for, except any that an order of spins or orbitals brings, so the crystal may be unstable against one.", "The values with spin–orbit coupling rest on a further run, with no atom moved. All the others leave it out.", "The hull is built from a list of measured and predicted phases of these elements, in the same method. Most of those were relaxed by a learned potential and then loosely by DFT, which in a few left the potential's cell as it was.", "In our tests the cohesive energies of 22 transition metals missed by 0.4 eV per atom on average, and a compound carries its elements' errors in proportion.", "The states at the Fermi level are averaged over about 0.1 eV.", "The formation energy is relative to hcp Y (ferromagnetic in r²SCAN, unlike the real metal; the moments lower that metal by about 40 meV per Y atom), fcc Pt and hcp Zn.", "Our list of phases has no other structure of this formula, so none was compared."], "structure": {"cell": {"a": 4.341, "b": 9.682, "c": 6.917}, "sites": [["Y", "4c", 0, 0.0822, 0.25], ["Pt", "4c", 0, 0.79, 0.25], ["Zn", "8f", 0, 0.3691, 0.0594]], "relaxed_in": "r²SCAN", "before_relaxation": {"source": "a calculated one from the Alexandria database", "space_group": "Cmcm", "cell": {"a": 4.319, "b": 9.772, "c": 7.098}, "sites": [["Y", "4c", 0, 0.0798, 0.25], ["Pt", "4c", 0, 0.7866, 0.25], ["Zn", "8f", 0, 0.3685, 0.0577]]}}, "values": {"formation_energy_eV_per_atom": -0.782, "energy_above_hull_meV_per_atom": 33, "cohesive_energy_eV_per_atom": 3.97, "band_gap_eV": 0.0, "states_at_fermi_level_per_eV_per_atom": 0.54, "unenhanced_sommerfeld_coefficient_mJ_per_K2_per_mol_of_atoms": 1.27, "density_g_per_cm3": 9.48, "volume_Å3_per_atom": 18.17, "magnetic_order": "none", "formation_energy_with_spin_orbit_eV_per_atom": -0.773, "band_gap_with_spin_orbit_eV": 0.0, "states_at_fermi_level_with_spin_orbit_per_eV_per_atom": 0.53, "dimensions_of_bonding": 3, "is_polar": false, "nearest_neighbours_Å": {"Pt–Zn": 2.64, "Y–Pt": 2.83}, "neighbours": {"Y": "3 Pt (1 at 2.83 and 2 at 2.96 Å) and 10 Zn (2 at 3.07, 4 at 3.08 and 4 at 3.27 Å)", "Pt": "6 Zn (2 at 2.64 and 4 at 2.65 Å) and 3 Y (1 at 2.83 and 2 at 2.96 Å)", "Zn": "3 Pt (1 at 2.64 and 2 at 2.65 Å), 2 Zn at 2.64 and 2.67 Å and 5 Y (1 at 3.07, 2 at 3.08 and 2 at 3.27 Å)"}, "shortest_distances_of_other_pairs_Å": {"Y–Y": 3.81}, "lowest_mixture_of_other_formulas": [{"formula": "YPtZn", "space_group": "Pnma", "share_of_atoms": 0.607, "formation_energy_eV_per_atom": -1.04, "structure_is_by_analogy": true}, {"formula": "Y2Zn17", "space_group": "R-3m", "share_of_atoms": 0.226, "formation_energy_eV_per_atom": -0.283, "structure_is_from": "the Materials Project"}, {"formula": "YPt2Zn4", "space_group": "P4_2/mnm", "share_of_atoms": 0.167, "formation_energy_eV_per_atom": -0.72, "structure_is_from": "Alexandria"}], "energy_above_that_mixture_meV_per_atom": 33}, "notes_on_the_results": {"notes": ["No lower state came from starting with parallel or opposed spins."]}, "run_times": {"relaxation_and_ground_state": ["The learned potential PET-MAD, first guess at the structure, which DFT may not use (8 atoms): 12 s on 4 vCPUs (Intel Xeon).", "r²SCAN single point, 8 runs (8 atoms): from 8 s (300 k-points, light settings) to 18 s (600 k-points) on 4 vCPUs (AMD EPYC), summing to 1.7 min.", "r²SCAN single point, 4 runs (16 atoms, spin-polarised, light settings): from 12 s to 15 s (both of those: 150 k-points) on 16 vCPUs (AMD EPYC), summing to 55 s.", "r²SCAN relaxation (8 atoms, 300 k-points, 6 steps): 10 s on 16 vCPUs (AMD EPYC).", "r²SCAN single point with band energies (8 atoms, 288 k-points, bands at 262 k-points): 7 s on 16 vCPUs (AMD EPYC).", "r²SCAN single point with density of states (8 atoms, 144 k-points, 1,152-point k-mesh for the density of states): 20 s on 4 vCPUs (AMD EPYC).", "r²SCAN+SOC single point with density of states (8 atoms, 144 k-points, 1,152-point k-mesh for the density of states): 21 s on 16 vCPUs (AMD EPYC).", "Together these used 34 vCPU-minutes."]}}